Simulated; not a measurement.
{"formula": "C13H18Cl2FeN4O", "space_group": "P1", "property": "band gap", "method": {"name": "HSE06, without phonons or spin–orbit coupling", "program": "dft", "known_error": "In our tests on 44 magnetic insulators of 3d metals, HSE06 missed the measured gap, mostly an edge of absorption, by 0.7 eV on average, and was usually too wide."}, "notes": ["The least direct gap is taken within one spin.", "Excitations within a partly filled d shell can absorb light far below this gap.", "Coordinates of k are in the reciprocal axes of the conventional cell.", "The remaining notes are on the crystal's structure and ground state.", "r²SCAN+rVV10 can choose the wrong magnetic order, or give one to a crystal that really has none."], "caution": "The crystal's structure or ground state is in some doubt; see the notes after the results.", "structure": {"cell": {"a": 6.877, "b": 7.389, "c": 8.976, "alpha": 113.81, "beta": 92.17, "gamma": 108.24}, "sites": [["N", "1a", 0, 0, 0], ["N", "1a", 0.0146, 0.209, 0.33], ["N", "1a", 0.3272, 0.7999, 0.0446], ["N", "1a", 0.4802, 0.6246, 0.3233], ["H", "1a", 0.0116, 0.5009, 0.7292], ["H", "1a", 0.064, 0.4818, 0.2884], ["H", "1a", 0.0933, 0.1908, 0.5507], ["H", "1a", 0.1617, 0.8856, 0.8191], ["H", "1a", 0.1943, 0.7308, 0.5631], ["H", "1a", 0.3253, 0.5831, 0.609], ["H", "1a", 0.3403, 0.346, 0.9299], ["H", "1a", 0.3985, 0.4077, 0.7612], ["H", "1a", 0.4402, 0.7561, 0.3745], ["H", "1a", 0.6175, 0.639, 0.2811], ["H", "1a", 0.596, 0.5128, 0.9404], ["H", "1a", 0.5948, 0.1504, 0.967], ["H", "1a", 0.6443, 0.0255, 0.6718], ["H", "1a", 0.7113, -0.0059, 0.2246], ["H", "1a", 0.7382, 0.2508, 0.2533], ["H", "1a", 0.821, 0.11, 0.4811], ["H", "1a", 0.8518, 0.4784, 0.559], ["H", "1a", 0.937, 0.8892, 0.5957], ["Fe", "1a", 0.177, 0.9855, 0.2019], ["C", "1a", 0.0314, 0.9391, 0.8439], ["C", "1a", 0.1476, 0.4265, 0.3573], ["C", "1a", 0.1807, 0.5716, 0.544], ["C", "1a", 0.3494, 0.4341, 0.2943], ["C", "1a", 0.3719, 0.653, 0.9761], ["C", "1a", 0.43, 0.4702, 0.8963], ["C", "1a", 0.7158, 0.087, 0.9264], ["C", "1a", 0.7451, 0.0181, 0.7636], ["C", "1a", 0.8157, 0.1348, 0.217], ["C", "1a", 0.8455, 0.074, 0.0415], ["C", "1a", 0.9067, 0.9426, 0.7211], ["C", "1a", 0.9735, 0.2256, 0.496], ["C", "1a", 0.9915, 0.454, 0.596], ["O", "1a", 0.3894, 0.2704, 0.2174], ["Cl", "1a", 0.3913, 0.0595, 0.4642], ["Cl", "1a", 0.9083, 0.6804, 0.1859]], "relaxed_in": "r²SCAN+rVV10", "starting_structure": "a measured one from the Crystallography Open Database"}, "values": {"band_gap_eV": 3.07, "gap_type": "indirect, but nearly direct", "valence_top_at": "zone-boundary point k = (0.5, 0, 0)", "conduction_bottom_at": "Γ", "least_direct_gap_eV": 3.08, "least_direct_gap_at": "Γ"}, "ground_state": {"method": "r²SCAN+rVV10", "program": "dft", "energy_above_hull_meV_per_atom": 175, "band_gap_eV": 1.09, "magnetic_order": "ferromagnetic", "kind_of_order_is_decided_in_this_method": false}, "notes_on_the_results": {"notes": ["Both edges belong to the minority spin.", "The remaining notes are on the crystal's structure and ground state.", "The magnetic order is undecided, since the lowest states are too close to rank with confidence."]}, "run_times": {"this_property": ["HSE06 single point with band energies (39 atoms, 3×3×3 k-mesh, bands at 7 k-points, spin-polarised): 1.8 min on 16 vCPUs (Intel Xeon)."]}}